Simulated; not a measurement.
{"formula": "Sc4CoSn", "space_group": "C2/c", "property": "electric field gradients and quadrupole couplings", "method": {"name": "r²SCAN", "program": "dft", "known_error": "These runs use the DFT code's usual PAW data, as the ground state did."}, "notes": ["The gradients are for atoms at rest. Vzz is the tensor's principal value of largest size. A coupling is the size of eQVzz/h, for the isotope's tabulated quadrupole moment Q (Stone, IAEA, INDC(NDS)-0833, 2021). A site's number counts its element's sites in the structure's order.", "Spin–orbit coupling is left out, which can move the gradients at and beside Sn. In our tests it moved some heavy elements' by next to nothing, and Bi's in Bi₂Se₃ by over half.", "The gradients are those of the magnetic state, whose order, uneven filling of the orbitals or slight distortion can give a site a gradient or an asymmetry that the structure's symmetry forbids. Where it makes a site's atoms differ, the largest is given. An NQR line leaves out the hyperfine field of that order, which would split it.", "The remaining notes are on the crystal's structure and ground state.", "r²SCAN puts the magnetic metals Cr, Fe and Co too low in energy beside many of their compounds, so one that has been made can seem unstable, most of all where that element is among its competing phases.", "r²SCAN can give a metal moments that are too large, or that the real one lacks, and can choose the wrong order."], "caution": "Some of these results are doubtful; see the notes after them.", "values": {"sites": {"Sc1": {"Vzz_1e21_V_per_m2": -2.98, "asymmetry": 0.29, "Vzz_axis": "towards a neighbouring Co", "isotope": "45Sc", "quadrupole_coupling_size_MHz": 15.9, "highest_NQR_line_MHz": 3.37}, "Sc2": {"Vzz_1e21_V_per_m2": 1.74, "asymmetry": 0.6, "Vzz_axis": "at 89° to its shortest bond (to Co)", "isotope": "45Sc", "quadrupole_coupling_size_MHz": 9.24, "highest_NQR_line_MHz": 1.9}, "Co": {"Vzz_1e21_V_per_m2": -1.04, "asymmetry": 0.78, "isotope": "59Co", "quadrupole_coupling_size_MHz": 10.5, "highest_NQR_line_MHz": 2.11}, "Sn": {"Vzz_1e21_V_per_m2": 13.3, "asymmetry": 0.23}}}, "structure": {"cell": {"a": 8.22, "b": 12.472, "c": 5.525, "beta": 111.72}, "sites": [["Sc", "8f", 0.1089, 0.1647, 0.0607], ["Sc", "8f", 0.2223, 0.4282, 0.3561], ["Co", "4e", 0, 0.0008, 0.25], ["Sn", "4e", 0, 0.6298, 0.25]], "relaxed_in": "r²SCAN", "starting_structure": "a calculated one from the Alexandria database"}, "ground_state": {"method": "r²SCAN", "program": "dft", "energy_above_hull_meV_per_atom": 49, "magnetic_order": "antiferromagnetic", "kind_of_order_is_decided_in_this_method": false}, "notes_on_the_results": {"notes": ["At Co and Sn, a coarser mesh of k-points may change the gradient by up to a quarter, or by 0.04 × 10²¹ V/m² where it is small.", "The remaining notes are on the crystal's structure and ground state.", "The magnetic order is undecided, since the lowest states are too close to rank with confidence."]}, "run_times": {"this_property": ["r²SCAN single point with electric field gradients (24 atoms, 384 k-points, spin-polarised): 19 min on 16 vCPUs (Intel Xeon).", "r²SCAN single point with electric field gradients on a coarser k-mesh as a check (24 atoms, 160 k-points, spin-polarised): 5.3 min on 16 vCPUs (Intel Xeon).", "Together these used 6.4 vCPU-hours."]}}